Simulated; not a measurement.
{"formula": "Cs4La3SmSe8", "space_group": "R-3m", "property": "relaxed structure and formation energy", "method": {"name": "r²SCAN+rVV10", "program": "our DFT code"}, "notes": ["A learned potential took the relaxation's first steps, and DFT finished it. No distortion of lower symmetry was looked for, except any that an order of spins or orbitals brings, so the crystal may be unstable against one.", "The hull is built from a list of measured and predicted phases of these elements, in the same method. Most of those were relaxed by a learned potential and then loosely by DFT, which in a few left the potential's cell as it was.", "A label such as Cs1 counts that element's sites, in the structure's order.", "The formation energy is relative to bcc Cs, double hcp La, rhombohedral Sm and trigonal Se.", "Our list of phases has no other structure of this formula, so none was compared.", "Sm is calculated as trivalent, with its 4f electrons held in the core, so their moment and levels are left out. Its PAW file is pslibrary's, regenerated with an added f projector that was set by agreement with VASP.", "Holding 4f in the core leaves false steps in formation energy from one lanthanide to the next. The energy above the hull mostly cancels these steps. A frozen 4f shell overstates the lanthanides' contraction. In our r²SCAN tests against measured cells, insulators' volumes were typically 2% too large with Pr or Nd and 1 to 2% too small with Dy to Tm, against 0.5% too large with Y, La or Lu. Sm's empty 4f level may really lie below the conduction band, and narrow the gap.", "The gap in r²SCAN+rVV10 is usually too narrow, unless a real 4f level lies inside it."], "caution": "Some of these results are doubtful; see the notes after them.", "structure": {"cell": {"a": 8.828, "c": 24.973}, "sites": [["Cs", "3a", 0, 0, 0], ["Cs", "9e", 0.5, 0, 0], ["La", "9d", 0.5, 0, 0.5], ["Sm", "3b", 0, 0, 0.5], ["Se", "6c", 0, 0, 0.2314], ["Se", "18h", 0.1633, 0.8367, 0.5639]], "relaxed_in": "r²SCAN+rVV10", "before_relaxation": {"source": "a calculated one from the Alexandria database", "space_group": "R-3m", "cell": {"a": 8.927, "c": 25.151}, "sites": [["Cs", "3a", 0, 0, 0], ["Cs", "9e", 0.5, 0, 0], ["La", "9d", 0.5, 0, 0.5], ["Sm", "3b", 0, 0, 0.5], ["Se", "6c", 0, 0, 0.2305], ["Se", "18h", 0.1637, 0.8363, 0.5632]]}}, "values": {"formation_energy_eV_per_atom": -2.079, "energy_above_hull_meV_per_atom": 3, "band_gap_eV": 2.35, "density_g_per_cm3": 5.11, "volume_Å3_per_atom": 35.11, "magnetic_order_without_4f_moments": "none", "dimensions_of_bonding": 3, "is_polar": false, "nearest_neighbours_Å": {"Sm–Se": 2.96, "La–Se": 3.02, "Cs–Se": 3.6}, "neighbours": {"Cs1": "6 Se at 3.65 Å [CsSe₆ octahedron, angles 76 to 104°]", "Cs2": "6 Se at 3.60 Å", "La": "6 Se (2 at 3.02 and 4 at 3.03 Å) [LaSe₆ octahedron, angles 84 to 96°]", "Sm": "6 Se at 2.96 Å [SmSe₆ octahedron, angles 86 to 94°]", "Se1": "3 La at 3.02 Å and 3 Cs at 3.60 Å", "Se2": "1 Sm at 2.96 Å, 2 La at 3.03 Å and 3 Cs (2 at 3.60 and 1 at 3.65 Å)"}, "lowest_mixture_of_other_formulas": [{"formula": "CsLaSe2", "space_group": "R-3m", "share_of_atoms": 0.75, "formation_energy_eV_per_atom": -2.095, "structure_is_by_analogy": true}, {"formula": "CsSmSe2", "space_group": "R-3m", "share_of_atoms": 0.25, "formation_energy_eV_per_atom": -2.04, "structure_is_by_analogy": true}], "energy_above_that_mixture_meV_per_atom": 3}, "notes_on_the_results": {"notes": ["Through its 6 Se, La shares edges with 4 La and 2 Sm. Through its 6 Se, Sm shares edges with 6 La. That count leaves out Cs.", "No moments survive from a start with parallel spins.", "Whether the band gap is direct is left open, since the calculated cell is nearly 4 copies of a smaller one, whose bands it folds together."], "on_the_method": {"known_error": "On compounds with a large volume per atom in our tests, it missed measured formation enthalpies by 0.06 eV per atom and volumes by 1.7% on average. Its competing phases and elements may have used any of our builds. Put on one zero, their energies agreed within 0.13 meV per atom in nine of ten, but about one magnetic run in fifty ended in another state."}}, "run_times": {"relaxation_and_ground_state": ["The learned potential PET-OMat, first guess at the structure, which DFT may not use (16 atoms): 13 s on 4 vCPUs (AMD EPYC).", "Our DFT code, r²SCAN+rVV10 single point (16 atoms, 16 k-points, spin-polarised): 27 s on 4 vCPUs (Intel Xeon).", "Our DFT code, r²SCAN+rVV10 relaxation (16 atoms, 16 k-points, 5 steps): 26 s on 4 vCPUs (Intel Xeon).", "Our DFT code, r²SCAN+rVV10 relaxation (16 atoms, 108 k-points, 2 steps): 21 s on 16 vCPUs (Intel Xeon).", "Our DFT code, r²SCAN+rVV10 single point with band energies (16 atoms, 16 k-points, bands at 28 k-points): 13 s on 16 vCPUs (Intel Xeon).", "Our DFT code, r²SCAN+rVV10 single point with band energies (16 atoms, 16 k-points, bands at 3 k-points): 15 s on 4 vCPUs (Intel Xeon).", "Together these used 14 vCPU-minutes."]}}